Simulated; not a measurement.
{"formula": "Li3Mg2IrO6", "space_group": "C2/m", "property": "band gap", "method": {"name": "HSE06, without phonons or spin–orbit coupling", "program": "our DFT code", "known_error": "In our one test on a magnet of a 4d or 5d metal HSE06's gap was about 2 eV wider than the measured one, and in 44 magnetic insulators of 3d metals it missed by 0.7 eV on average."}, "notes": ["Whether the gap is direct is judged in the zone of the magnetic cell, which is twice as large as the crystal's primitive cell and folds its bands.", "HSE06 with spin–orbit coupling isn't set up here for magnets.", "Spin–orbit coupling, which is left out, may change this gap.", "The remaining notes are on the crystal's structure and ground state.", "The ground state's two gaps alone don't show whether spin–orbit coupling has inverted the bands.", "The magnetic orders were compared without spin–orbit coupling, which is strong on Ir, and can change which is lowest.", "r²SCAN can choose the wrong magnetic order, or give one to a crystal that really has none."], "caution": "Some of these results are doubtful; see the notes after them.", "values": {"band_gap_eV": 1.57, "gap_type": "indirect", "least_direct_gap_eV": 1.6, "band_gap_with_spin_orbit_eV": null}, "structure": {"cell": {"a": 5.121, "b": 8.94, "c": 5.092, "beta": 109.22}, "sites": [["Li", "2a", 0, 0, 0], ["Li", "4g", 0, 0.331, 0], ["Mg", "4h", 0, 0.1691, 0.5], ["Ir", "2d", 0, 0.5, 0.5], ["O", "4i", 0.2592, 0, 0.7254], ["O", "8j", 0.2377, 0.3388, 0.7341]], "relaxed_in": "r²SCAN", "starting_structure": "a calculated one, made by putting other elements into a structure from the Materials Project or the Crystallography Open Database and relaxing it with the learned potential PET-OMat"}, "ground_state": {"method": "r²SCAN", "program": "our DFT code", "energy_above_hull_meV_per_atom": 12, "band_gap_eV": 0.26, "band_gap_with_spin_orbit_eV": 0.15, "magnetic_order": "antiferromagnetic"}, "repeats": [{"of": "relaxation and ground state", "report": ["Where the record gives no value, any figure that this repeat has for it isn't a value either.", "VASP relaxed Li₃Mg₂IrO₆ again in r²SCAN, from our DFT code's structure but with its own starting spins, with VASP's own PAW files and energies of the elements. Our DFT code's values are in brackets.", "It has space group C2/m, with a = 5.114 Å (5.121 Å), b = 8.928 Å (8.940 Å), c = 5.087 Å (5.092 Å), β = 109.20° (109.22°), and no atom shifted by more than 0.007 Å within the cell.", "Formation energy: −2.102 eV per atom (−2.085).", "Volume: 9.14 Å³ per atom (9.17).", "Gap in HSE06: 1.58 eV (1.57).", "Gap in r²SCAN: 0.26 eV (0.26).", "Net moment: 0.00 μB per formula unit (0.00).", "Largest site moment: 0.86 μB (0.85).", "Magnetism: undecided, since the lowest states are too close to rank with confidence. One has a net moment of 2.0 μB per formula unit, and the results here are for another, which is antiferromagnetic, with no net moment. Spins are opposed in all of the Ir–Ir pairs at 5.09 Å and in none at 5.11 Å. The spins form alternating (001) layers, 4.8 Å apart. The moments within atomic spheres, whose radii are about 0.4 of each atom's shortest bond and so grow with it, are Ir ±0.86, O1 ±0.17, O2 ±0.08 μB.", "This is the lowest state found from seven collinear starts. On the structure relaxed from parallel spins, rougher runs with fewer k-points give the states these energies in meV per Ir, by the share of Ir–Ir pairs that are opposed: this order (all at 5.09 Å, none at 5.11 Å and none at 5.14 Å), −8.9; parallel, 0; all at 5.09 Å, all at 5.11 Å and half at 5.14 Å, +2.0; none at 5.09 Å, all at 5.11 Å and half at 5.14 Å, +7.6. With the full k-points, and relaxed only where that promised a gain, this state lies 6.6 meV per Ir below parallel spins. Relaxing this order promised next to no gain, so its structure is the one to which the parallel start relaxed. The gap depends on the order: in r²SCAN and on the same k-points, the other state, with a net moment of 2.0 μB per formula unit, has no gap. The list leaves out further states, from +19.1 up.", "For the gap, VASP ran HSE06 on a coarse k-mesh. Its gap is corrected by the change in our DFT code's from that mesh to the ground state's, which is +0.05 eV."], "run_times": {"this_calculation": ["The learned potential PET-OMat, finite-difference Hessian to precondition DFT's relaxation, 2 runs: 11 s (12 atoms) and 16 s (24 atoms) on 4 vCPUs (AMD EPYC).", "Our DFT code, HSE06 single point with band energies (24 atoms, 4 k-points, bands at 3 k-points, spin-polarised): 16 s on 16 vCPUs (Intel Xeon)."]}}], "notes_on_the_results": {"notes": ["HSE06 can hold up moments and open a false gap in a compound of a 4d or 5d metal that is really a metal, as many ruthenates and molybdates are.", "The remaining notes are on the crystal's structure and ground state.", "By the formula's charges, its Ir has four 5d electrons, and in an octahedron spin–orbit coupling usually leaves such an ion with no moment (J = 0). So the real crystal may well have no moments on Ir, and no order of them. In our tests K₂OsBr₆ and Ba₂YIrO₆ kept their moments even with the coupling, though both are really non-magnetic (Warzanowski et al., doi:10.1103/PhysRevB.108.125120, 2023; and Hammerath et al., arXiv:1707.06027, 2017)."]}, "run_times": {"this_property": ["Our DFT code, HSE06 single point with band energies (24 atoms, 32 k-points, bands at 5 k-points, spin-polarised): 63 s on 16 vCPUs (AMD EPYC)."]}}